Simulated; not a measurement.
{"formula": "Tl3Bi3PaS8", "space_group": "R-3m", "property": "Bader charges", "method": {"name": "r²SCAN+rVV10, with Bader's analysis of the density", "program": "our DFT code", "known_error": "In our tests on over 100 crystals, our DFT code's and VASP's mean charges of an element differed by 0.01 e in the median, and by about 0.3 e at most, in perchlorates, where our DFT code's match a calculation with all the electrons."}, "notes": ["Sites are numbered by element in the order of the structure's list, and are given only where an element's atoms differ by 0.05 e or more.", "A Bader charge is not an oxidation state: in a salt it's usually smaller, and in an alloy it also counts how the atoms share the space.", "Our own script averages the atoms' charges, and gives any maximum of the density on a bond between two like atoms of a non-metal or metalloid to those atoms.", "The values leave out spin–orbit coupling.", "The remaining notes are on the crystal's structure and ground state.", "Few compounds of Pa have been made, so a missing competing phase is likelier than usual.", "A partly filled 5f shell has several states in r²SCAN, and a calculation can end in one that is up to 0.1 eV per atom above the lowest, with another gap and another ranking of the magnetic orders.", "r²SCAN puts the filled 5f levels of protactinium too high and the empty ones too low, so the real gap may be much wider than r²SCAN's.", "r²SCAN+rVV10 can choose the wrong magnetic order, or give one to a crystal that really has none."], "caution": "The crystal's structure or ground state is in some doubt; see the notes after the results.", "structure": {"cell": {"a": 8.142, "c": 22.281}, "sites": [["Tl", "9d", 0.5, 0, 0.5], ["Bi", "9e", 0.5, 0, 0], ["Pa", "3a", 0, 0, 0], ["S", "6c", 0, 0, 0.2625], ["S", "18h", 0.1619, 0.8381, 0.0682]], "relaxed_in": "r²SCAN+rVV10", "starting_structure": "a calculated one from the Alexandria database"}, "values": {"mean_charges_e": {"Tl": 0.62, "Bi": 1.36, "Pa": 2.22, "S": -1.02}, "charges_of_unlike_sites_e": {"S1": -0.98, "S2": -1.03}, "mean_basin_volumes_Å3": {"Tl": 30.8, "Bi": 22.1, "Pa": 20.2, "S": 29.7}}, "ground_state": {"method": "r²SCAN+rVV10", "program": "our DFT code", "energy_above_hull_meV_per_atom": 25, "magnetic_order": "antiferromagnetic"}, "notes_on_the_results": {"notes": ["The basins leave out 2% of the cell, where the density is under 0.001 electrons per bohr³.", "The remaining notes are on the crystal's structure and ground state.", "The ground state's moments on protactinium are the spins alone, without the orbital moments that spin–orbit coupling brings. The real moments on protactinium, and their order, may be quite different, or they may vanish."]}, "run_times": {"this_property": ["Our DFT code, r²SCAN+rVV10 single point with Bader charges (30 atoms, 108 k-points, spin-polarised): 2.7 min on 16 vCPUs (Intel Xeon)."]}}